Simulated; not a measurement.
{"subject": "A step of wet etching: the Al–N bond of Al(OH)₂(H₂O)–NHAl(OH)₂(H₂O), attacked in water by NH₂OH, by its O, with 3 further water molecules", "context": "The cluster is a free molecule that stands for one site of AlN, with no lattice to hold it. A metal starts with at most four neighbours here, fewer than it has in many solids, and so may react far more easily than its film. Its levels include its uptake of water, which is taken to be fast, so they aren't like for like with a nonmetal's. It can take up only the case's own few waters, which it shares with any second metal, so it may still have too few. The etchant is met in hydroxylamine strippers. Clusters and etchants are crossed systematically, so this needn't be a workable etch, and one step's rate isn't a film's etch rate.", "cluster_smiles": "[OH][Al]([OH])(<-[OH2])[NH:2][Al:1]([OH])([OH])<-[OH2]", "etchant_smiles": "[OH:3]N", "numbered_atoms": "1 is the centre, 2 leaves it, and 3 or an atom like it attacks. Protons on N, O, S and halogens are free to move, so the names are of the starting forms.", "total_charge": 0, "method": {"search": "A learned potential (OrbMol-v2), with a correction for the solvent that we fitted to DFT, searched at random for the complexes, intermediates and saddles, with protons passing directly or by way of the other molecules. It kept only paths on which the named etchant breaks the named bond, though a water may bind the centre too, and which leave the cluster's other bonds whole. So an attack by another of the molecules, on another bond or on a capping group may be faster. It also left out structures with a further bridge to a metal, which can be much lower. Most of that search ran on a quicker network that we taught to copy the potential, which then refined the lowest. A second search tried more of the waters on each metal, and other ways of sharing them and their protons, at the minima and saddles of the likelier paths, and a third did so again at those that then seemed to decide the barrier. DFT converged those that seemed clearly lower, and ωB97M-V chose among them. B3LYP-D4 binds each of a metal's ligands about 10 kJ/mol more weakly than ωB97M-V. That, and its liking for H₃O⁺, were then allowed for in choosing those forms, the paths and the side wells. All structures are closed shells, so no path by way of radicals, or of the solid's own electrons and holes, was searched.", "structures_and_vibrations": "B3LYP-D4 in PySCF, in a C-PCM continuum of water with SMD's radii (but at least 2 Å for metals), then converged the lowest candidates, followed each saddle downhill to both its ends by relaxations in short steps, and gave the vibrations, by differences of its forces. Its basis is def2-SVP on H to F, and def2-TZVP on heavier atoms without the main groups' f functions, with diffuse functions on N, chalcogens and halogens. Every structure, vibration and energy here is from DFT or beyond. ", "energies": "Final energies are single points by PySCF, in the def2-TZVPD basis with density fitting, in SMD's continuum of water at 25 °C, with SMD18's radii for Br and I and at least 2 Å for each metal. Elements past Kr have def2's scalar-relativistic core potentials, and there is no other relativity, no spin–orbit coupling and no counterpoise correction. The second continuum is C-PCM, with 1.2 times the van der Waals radii (1.32 Å for H, and at least 2.4 Å for metals) and no surface tensions. The values in a vacuum are on the same structures. There most ions with two or more negative charges don't bind their last electrons, which only the basis holds in. CCSD(T) is a composite estimate of its basis limit in a vacuum, with ωB97M-V's solvation energy added: Hartree–Fock in quadruple zeta, MP2's correlation extrapolated from triple and quadruple zeta (both by PySCF), and Psi4's DLPNO-CCSD(T) less its local MP2 in triple zeta, with its normal cut-offs, but for a tight one on pairs and looser ones on triples. The bases are jun-cc-pV(n+d)Z for H, B to F and Al to Cl, cc-pwCVnZ for the d block, and aug-cc-pwCVnZ less its highest diffuse shell for the heavier p block, with core potentials from Cu on. The d block's outer cores and the heavier p block's d shells are correlated, and other cores are frozen. On 14 small reactions of ours, the local approximation was 0.014 eV (0.6% of their mean size) from canonical CCSD(T) on average, and at most 0.04 eV (3%), and bound every complex a little too weakly.", "charges_and_bond_orders": "Charges, Wiberg's bond orders (both in intrinsic atomic orbitals) and frontier levels are ωB97M-V's in SMD. Atoms are numbered by their lines in that point's own structure, and angles are in degrees.", "free_energies": "A free energy adds to each method's energy the zero-point and thermal terms of a rigid rotor and harmonic oscillator, with Grimme's free-rotor entropy for soft modes, at 1 mol/L. Each state is the lowest arrangement that was found for it, with no symmetry number or entropy of conformers, so values are for one bond. Changes of conformer and of hydrogen bonds, the moves of protons away from an intermediate's centre or within the reactants' and products' complexes, and a metal's uptake of water are all taken to be fast.", "barriers_and_rates": "The barrier is the largest rise in free energy along the path, from the separate reactants, their complex, or any intermediate that is reached before that rise's top. B3LYP-D4, with estimated thermal terms, judges which minima off the path are so reached. But where such a minimum seemed deep enough to raise the barrier, and its way in lay within about 30 kJ/mol of that top, ωB97M-V at 25 °C settles it for all methods. Every method's barrier is along the path that is lowest by ωB97M-V, which needn't be its own lowest. Rates are Eyring's, with no tunnelling or recrossing. The continuum is that of pure water at 25 °C at every temperature, which is a rough stand-in for a hot or concentrated bath, and its own entropy is counted in the energy. Bringing molecules together costs a gas's entropy here, so a barrier from the separate reactants probably grows too fast with temperature, by roughly 15 kJ/mol in 100 K, and these rates give no reliable activation energy."}, "known_errors": "These calculations missed their check against measurements, in every method. On 31 measured rates of molecules in water, ωB97M-V's barriers are 13 kJ/mol (17%) off on average, which is over a hundredfold in rate. It orders 49 of 53 clearly different pairs of molecules' rates rightly, but its differences are about as far off as the measured ones are large. Against 19 etch rates of Si, Ge and their compounds, each taken as one site's barrier, it's 27 kJ/mol (30%) off, and orders only 16 of 21 clear pairs rightly, so it doesn't predict selectivities. Its 22 activation energies are 30 kJ/mol (51%) too low on average. No molecule tested an oxidation, fluoride's attack on Si, or any bond of Si or Ge but Si–O, and nothing tested HfO₂, ZrO₂, a low-k film or any III–V compound but AlN. For metals, ωB97M-V's barriers are 15 kJ/mol (29%) too low on average for eight exchanges on dissolved Al and Ga. Against nine etch rates of metals' oxides they are 44 (54%) too low, and order only 8 of 14 clear pairs rightly. In our own tests, three new searches in place of the one, with an earlier and less thorough way of following them up, moved 102 barriers by 4 kJ/mol (6%) on average, 13 of them by over 10, and by at most 26. Converging and vibrating the structures again in a triple-zeta basis on every atom moved 21 smaller cases' barriers by 1.2 kJ/mol (1.4%) on average, and by at most 4. The forces leave out the grid's response. Adding it, on a finer grid, moved 34 structures' free energies by 0.3 kJ/mol on average (0.4% of a typical barrier), and by at most 3.", "separate_reactants": {"about": "The zero of every level is the cluster alone at 1 mol/L, and the etchant together with its waters at 1 mol/L, each in the continuum. The cluster's form has NH₂(Al)(Al) and OH(Al) in place of the named form's NH(Al)(Al) and OH₂(Al), since none was found that is clearly lower by ωB97M-V. Its metal has taken up no more water there, so the other levels include any that it then binds.", "cluster": {"centre": "Al6", "centre's_charge": 1.55, "centre's_neighbours": [{"atoms": "Al6–N5", "group": "NH₂(Al), which leaves", "length_ang": 1.929, "bond_order": 0.43, "charge": -1.07, "hydrogen_bonds_accepted": 0}, {"atoms": "Al6–O7", "group": "OH", "length_ang": 1.746, "bond_order": 0.65, "charge": -0.99, "hydrogen_bonds_accepted": 0, "angle_from_the_leaving_atom": 110}, {"atoms": "Al6–O8", "group": "OH", "length_ang": 1.745, "bond_order": 0.66, "charge": -0.99, "hydrogen_bonds_accepted": 0, "angle_from_the_leaving_atom": 112}, {"atoms": "Al6–O9", "group": "OH", "length_ang": 1.787, "bond_order": 0.53, "charge": -0.9, "hydrogen_bonds_accepted": 1, "angle_from_the_leaving_atom": 99}], "highest_filled_eV": -10.821, "lowest_empty_eV": 0.446}, "etchant_with_its_waters": {"molecules": "H₃NO + 3 H₂O", "highest_filled_eV": -10.059}}, "mechanism": "binding first: the metal takes a new group, beside its waters or in place of one, and the bond breaks afterwards", "lowest_path_found": [{"point": "the reactants' complex", "molecules": "Al₂H₈NO₆⁻ + H₄NO⁺ + 3 H₂O", "free_energy_at_25_C_kJ_per_mol": {"ωB97M-V": -20.3, "PBE0-D3(BJ)": -29.8, "r²SCAN-D4": -30.7, "LC-ωPBE-D3(BJ)": -23.3, "ωB97M-V in C-PCM": -26.4}, "energy_without_thermal_terms_by_ωB97M-V_kJ_per_mol": -91.0, "centre": "Al6", "centre's_charge": 1.53, "centre's_neighbours": [{"atoms": "Al6–N5", "group": "NH₂(Al), which leaves", "length_ang": 1.914, "bond_order": 0.46, "charge": -1.05, "hydrogen_bonds_accepted": 0}, {"atoms": "Al6–O7", "group": "OH", "length_ang": 1.764, "bond_order": 0.6, "charge": -0.93, "hydrogen_bonds_accepted": 1, "angle_from_the_leaving_atom": 104}, {"atoms": "Al6–O8", "group": "OH", "length_ang": 1.763, "bond_order": 0.58, "charge": -0.93, "hydrogen_bonds_accepted": 1, "angle_from_the_leaving_atom": 111}, {"atoms": "Al6–O9", "group": "OH", "length_ang": 1.759, "bond_order": 0.62, "charge": -0.94, "hydrogen_bonds_accepted": 1, "angle_from_the_leaving_atom": 105}]}, {"point": "saddle 1", "what": "Between the two ends of its descents, Al6–O10 forms.", "unstable_mode_per_cm": "105i", "that_mode_mostly_changes": ["Al6–O10"], "free_energy_at_25_C_kJ_per_mol": {"ωB97M-V": 17.0, "PBE0-D3(BJ)": 19.4, "r²SCAN-D4": 6.4, "LC-ωPBE-D3(BJ)": 18.8, "ωB97M-V in C-PCM": 15.1}, "energy_without_thermal_terms_by_ωB97M-V_kJ_per_mol": -66.8, "centre": "Al6", "centre's_charge": 1.48, "centre's_neighbours": [{"atoms": "Al6–N5", "group": "NH₂(Al), which leaves", "length_ang": 1.925, "bond_order": 0.44, "charge": -1.05, "hydrogen_bonds_accepted": 0}, {"atoms": "Al6–O7", "group": "OH", "length_ang": 1.775, "bond_order": 0.59, "charge": -0.95, "hydrogen_bonds_accepted": 1, "angle_from_the_leaving_atom": 111}, {"atoms": "Al6–O8", "group": "OH", "length_ang": 1.792, "bond_order": 0.55, "charge": -0.95, "hydrogen_bonds_accepted": 1, "angle_from_the_leaving_atom": 102}, {"atoms": "Al6–O9", "group": "OH", "length_ang": 1.768, "bond_order": 0.58, "charge": -0.93, "hydrogen_bonds_accepted": 1, "angle_from_the_leaving_atom": 117}, {"atoms": "Al6–O10", "group": "O(N)", "length_ang": 2.631, "bond_order": 0.15, "charge": -0.64, "hydrogen_bonds_accepted": 1, "angle_from_the_leaving_atom": 80}]}, {"point": "intermediate 1", "what": "an intermediate with the bond whole, and a new group other than water on the metal", "molecules": "Al₂H₁₂N₂O₇ + 3 H₂O", "free_energy_at_25_C_kJ_per_mol": {"ωB97M-V": -9.9, "PBE0-D3(BJ)": -10.7, "r²SCAN-D4": -18.7, "LC-ωPBE-D3(BJ)": -7.5, "ωB97M-V in C-PCM": -14.9}, "energy_without_thermal_terms_by_ωB97M-V_kJ_per_mol": -97.8, "centre": "Al6", "centre's_charge": 1.45, "centre's_neighbours": [{"atoms": "Al6–N5", "group": "NH₂(Al), which leaves", "length_ang": 1.949, "bond_order": 0.43, "charge": -1.05, "hydrogen_bonds_accepted": 0}, {"atoms": "Al6–O7", "group": "OH", "length_ang": 1.771, "bond_order": 0.62, "charge": -0.99, "hydrogen_bonds_accepted": 0, "angle_from_the_leaving_atom": 116}, {"atoms": "Al6–O8", "group": "OH", "length_ang": 1.798, "bond_order": 0.56, "charge": -0.93, "hydrogen_bonds_accepted": 1, "angle_from_the_leaving_atom": 123}, {"atoms": "Al6–O9", "group": "OH₂", "length_ang": 2.013, "bond_order": 0.31, "charge": -0.73, "hydrogen_bonds_accepted": 0, "angle_from_the_leaving_atom": 86}, {"atoms": "Al6–O10", "group": "O(N)", "length_ang": 1.909, "bond_order": 0.44, "charge": -0.68, "hydrogen_bonds_accepted": 0, "angle_from_the_leaving_atom": 92}]}, {"point": "saddle 2", "what": "Between the two ends of its descents, Al6–N5 breaks.", "unstable_mode_per_cm": "119i", "that_mode_mostly_changes": ["N5–Al6"], "free_energy_at_25_C_kJ_per_mol": {"ωB97M-V": 39.4, "PBE0-D3(BJ)": 36.1, "r²SCAN-D4": 30.0, "LC-ωPBE-D3(BJ)": 43.7, "ωB97M-V in C-PCM": 29.5}, "energy_without_thermal_terms_by_ωB97M-V_kJ_per_mol": -37.5, "centre": "Al6", "centre's_charge": 1.5, "centre's_neighbours": [{"atoms": "Al6–N5", "group": "NH₂(Al), which leaves", "length_ang": 2.909, "bond_order": 0.13, "charge": -1.07, "hydrogen_bonds_accepted": 0}, {"atoms": "Al6–O7", "group": "OH", "length_ang": 1.74, "bond_order": 0.66, "charge": -0.98, "hydrogen_bonds_accepted": 0, "angle_from_the_leaving_atom": 77}, {"atoms": "Al6–O8", "group": "OH", "length_ang": 1.777, "bond_order": 0.57, "charge": -0.95, "hydrogen_bonds_accepted": 1, "angle_from_the_leaving_atom": 176}, {"atoms": "Al6–O9", "group": "OH₂", "length_ang": 1.827, "bond_order": 0.45, "charge": -0.76, "hydrogen_bonds_accepted": 0, "angle_from_the_leaving_atom": 80}, {"atoms": "Al6–O10", "group": "O(N)", "length_ang": 1.805, "bond_order": 0.51, "charge": -0.67, "hydrogen_bonds_accepted": 0, "angle_from_the_leaving_atom": 76}]}, {"point": "the products' complex", "molecules": "AlH₈NO₄ + AlH₆NO₄ + 2 H₂O", "free_energy_at_25_C_kJ_per_mol": {"ωB97M-V": -62.1, "PBE0-D3(BJ)": -60.1, "r²SCAN-D4": -72.7, "LC-ωPBE-D3(BJ)": -59.9, "ωB97M-V in C-PCM": -70.3}, "energy_without_thermal_terms_by_ωB97M-V_kJ_per_mol": -144.9, "centre": "Al6", "centre's_charge": 1.52, "centre's_neighbours": [{"atoms": "Al6–N5", "group": "NH₃(Al), which leaves", "length_ang": 5.715, "bond_order": 0, "charge": -0.8, "hydrogen_bonds_accepted": 0}, {"atoms": "Al6–O7", "group": "OH", "length_ang": 1.763, "bond_order": 0.57, "charge": -0.93, "hydrogen_bonds_accepted": 1}, {"atoms": "Al6–O8", "group": "OH", "length_ang": 1.769, "bond_order": 0.56, "charge": -0.92, "hydrogen_bonds_accepted": 2}, {"atoms": "Al6–O9", "group": "OH", "length_ang": 1.747, "bond_order": 0.65, "charge": -0.99, "hydrogen_bonds_accepted": 0}, {"atoms": "Al6–O10", "group": "O(N)", "length_ang": 1.805, "bond_order": 0.53, "charge": -0.67, "hydrogen_bonds_accepted": 0}]}], "barrier": {"at_25_C_kJ_per_mol": {"ωB97M-V": 59.7, "PBE0-D3(BJ)": 65.9, "r²SCAN-D4": 60.7, "LC-ωPBE-D3(BJ)": 67.0, "ωB97M-V in C-PCM": 55.9}, "range_over_the_methods_kJ_per_mol": 11.1, "that_range_as_percent_of_ωB97M-V's_barrier": 19, "by_ωB97M-V_it_runs": "from the reactants' complex to saddle 2", "its_parts_by_ωB97M-V_kJ_per_mol": {"energy_in_a_vacuum": 56.9, "the_continuum": -3.4, "zero_point_energy": 0.0, "thermal_enthalpy": -4.0, "minus_T_times_entropy": 10.2}, "the_same_rise_by_the_structures'_B3LYP-D4_kJ_per_mol": 71.0}, "rates": [{"celsius": 25, "barrier_by_ωB97M-V_kJ_per_mol": 59.7, "log10_of_the_rate_per_second_with_1_mol_per_L_of_etchant": {"ωB97M-V": 2.3, "PBE0-D3(BJ)": 1.2, "r²SCAN-D4": 2.2, "LC-ωPBE-D3(BJ)": 1.0, "ωB97M-V in C-PCM": 3.0}}, {"celsius": 80, "barrier_by_ωB97M-V_kJ_per_mol": 61.2, "log10_of_the_rate_per_second_with_1_mol_per_L_of_etchant": {"ωB97M-V": 3.8, "PBE0-D3(BJ)": 2.9, "r²SCAN-D4": 3.7, "LC-ωPBE-D3(BJ)": 2.7, "ωB97M-V in C-PCM": 4.4}}], "net_reaction": {"about": "That bond's reaction with the neutral reagent, between separate molecules in the continuum with no explicit water, each at 1 mol/L but for water, which is pure. The form of [OH][Al]([OH])(<-[OH2])[NH][Al]([OH])([OH])<-[OH2] that is used has NH₂(Al)(Al) and OH(Al) in place of the named form's NH(Al)(Al) and OH₂(Al), since none was found that is clearly lower by ωB97M-V. The form of N[O][Al]([OH])([OH])<-[OH2] that is used has NH₃(O) and OH(Al) in place of the named form's NH₂(O) and OH₂(Al), since none was found that is clearly lower by ωB97M-V. The form of [NH2][Al]([OH])([OH])<-[OH2] that is used has NH₃(Al) and OH(Al) in place of the named form's NH₂(Al) and OH₂(Al), since none was found that is clearly lower by ωB97M-V. Against eight measured equilibria, ωB97M-V's net reactions are 28 kJ/mol (109%) too favourable for the four in which HF replaces a borate's OH, and 6 (47%) off on average for the rest.", "smiles": "NO + [OH][Al]([OH])(<-[OH2])[NH][Al]([OH])([OH])<-[OH2] >> N[O][Al]([OH])([OH])<-[OH2] + [NH2][Al]([OH])([OH])<-[OH2]", "free_energy_at_25_C_kJ_per_mol": {"ωB97M-V": -58.2, "PBE0-D3(BJ)": -54.7, "r²SCAN-D4": -58.4, "LC-ωPBE-D3(BJ)": -57.4, "CCSD(T)": -60.1, "ωB97M-V in C-PCM": -57.5}, "energy_without_thermal_terms_by_ωB97M-V_kJ_per_mol": -56.1}, "starts_in_the_search": 10844, "series": ["M(OH)₂(H₂O)–NHM(OH)₂(H₂O), in which what changes is the element M", "Al(OH)₂(H₂O)–NHAl(OH)₂(H₂O) with each etchant"], "structures_ang": {"the separate cluster": ["O 1.614 1.136 1.628", "Al 1.517 0.508 0.015", "O 2.827 0.975 -1.020", "O 1.413 -1.341 0.063", "N -0.236 0.937 -0.591", "Al -1.730 -0.054 0.120", "O -2.126 0.526 1.719", "O -3.175 0.139 -0.840", "O -1.031 -1.698 0.063", "H 2.448 1.080 2.113", "H 1.915 -1.864 -0.584", "H -0.255 0.839 -1.614", "H 0.401 -1.661 0.070", "H -0.409 1.936 -0.425", "H -1.412 0.585 2.367", "H -3.188 -0.247 -1.725", "H -1.440 -2.419 0.561", "H 2.867 0.623 -1.920"], "the reactants' complex": ["O 0.895 1.219 -2.226", "Al 1.610 0.044 -1.109", "O 2.977 -0.801 -1.807", "O 2.108 0.745 0.430", "N 0.199 -1.160 -0.648", "Al -1.492 -0.585 0.040", "O -1.913 -1.830 1.217", "O -1.351 0.958 0.880", "O -2.548 -0.512 -1.364", "O -0.041 1.051 3.053", "N 1.068 0.218 2.840", "O 0.083 -2.385 2.900", "O -1.203 0.116 -3.672", "O -0.711 2.967 -0.928", "H 1.508 1.700 -2.800", "H -1.156 1.735 0.307", "H 1.524 0.426 1.894", "H 2.920 1.268 0.463", "H 0.593 -1.821 0.032", "H -2.750 -1.745 1.694", "H 2.909 -1.093 -2.726", "H -3.384 -0.035 -1.282", "H 0.652 -3.040 2.468", "H -0.579 1.025 2.169", "H 0.781 -0.796 2.887", "H 1.745 0.409 3.588", "H -0.680 -2.243 2.271", "H 0.010 -1.736 -1.478", "H -1.757 -0.133 -2.894", "H -0.416 0.527 -3.246", "H -0.130 2.361 -1.460", "H -1.474 3.149 -1.497"], "saddle 1": ["O 3.496 0.551 -0.762", "Al 1.743 0.667 -0.523", "O 0.832 2.147 -0.864", "O 1.522 0.064 -2.409", "N 0.837 -0.923 0.116", "Al -1.060 -0.955 0.441", "O -1.440 -1.896 1.898", "O -1.677 -1.867 -0.973", "O -1.953 0.553 0.208", "O -0.261 0.575 2.427", "N -0.143 -0.271 3.524", "O -0.920 -0.448 -3.124", "O 1.899 1.197 1.370", "O -2.278 1.754 -2.151", "H 4.032 0.721 0.023", "H 0.498 2.252 -1.763", "H -0.630 -1.166 3.265", "H 2.082 -0.674 -2.694", "H 1.302 -1.219 0.980", "H -1.635 -2.836 1.788", "H -1.407 -2.793 -1.041", "H -1.775 1.195 0.911", "H -1.215 -1.051 -2.385", "H -3.226 1.752 -2.347", "H -0.579 0.137 4.364", "H 0.843 -0.475 3.751", "H -1.416 0.385 -2.936", "H 1.022 -1.681 -0.549", "H 1.010 0.984 1.895", "H 2.116 2.128 1.531", "H 0.576 -0.142 -2.726", "H -2.195 1.334 -1.246"], "intermediate 1": ["O -1.409 -2.534 0.447", "Al -1.545 -0.808 0.125", "O -1.133 -0.287 -1.506", "O -3.139 -0.099 0.402", "N -0.291 -0.015 1.334", "Al 1.403 0.726 0.720", "O 2.378 1.573 1.932", "O 2.098 0.364 -0.898", "O 2.219 -0.998 1.362", "O 0.555 2.342 0.157", "N -0.395 2.341 -0.869", "O -2.924 2.607 0.350", "O 1.263 -1.712 -2.268", "O 1.228 -3.089 0.118", "H -1.970 -3.140 -0.056", "H -0.406 -0.775 -1.936", "H -3.617 -0.367 1.199", "H -0.550 1.383 -1.283", "H -0.110 -0.690 2.084", "H 2.298 2.535 1.932", "H 2.076 1.110 -1.513", "H 3.185 -1.031 1.289", "H 1.874 -1.836 0.908", "H -2.834 2.904 1.268", "H -0.111 2.989 -1.616", "H -1.324 2.636 -0.485", "H -3.053 1.622 0.410", "H -0.779 0.760 1.796", "H 1.772 -1.832 -3.082", "H 1.664 -0.918 -1.796", "H 0.254 -2.988 0.285", "H 1.324 -2.772 -0.810"], "saddle 2": ["O -0.939 -0.299 1.895", "Al -0.453 1.427 1.946", "O -1.116 2.165 0.453", "O -1.046 2.189 3.419", "N 1.346 1.596 1.650", "Al 1.954 0.262 -0.862", "O 3.247 1.414 -0.699", "O 2.279 -0.656 -2.349", "O 0.282 0.900 -1.230", "O 1.974 -1.077 0.348", "N 0.860 -1.887 0.566", "O -1.586 -0.672 -2.224", "O 0.401 -2.620 -2.128", "O -2.869 -0.930 0.116", "H -1.140 -0.716 2.745", "H -2.062 2.081 0.272", "H -1.990 2.117 3.616", "H 0.099 -1.334 1.059", "H 1.713 2.549 1.679", "H 3.169 1.968 0.090", "H 2.282 -0.168 -3.184", "H -0.372 0.309 -1.712", "H -2.189 -0.667 0.795", "H -2.166 -0.350 -2.930", "H 0.522 -2.286 -0.345", "H 1.142 -2.665 1.176", "H -2.150 -0.753 -1.404", "H 1.978 1.022 2.209", "H -0.405 -2.083 -2.285", "H 1.132 -1.986 -2.347", "H -0.291 1.469 -0.576", "H -3.608 -0.317 0.244"], "the products' complex": ["O 2.260 0.741 -2.547", "Al 0.778 0.489 -1.595", "O -0.523 1.734 -1.561", "O 0.542 -1.086 -0.761", "N -0.146 -0.316 -3.234", "Al -0.547 -0.480 2.464", "O -0.216 1.169 1.936", "O 0.979 -1.301 2.108", "O -1.153 -0.667 4.093", "O -1.927 -1.222 1.567", "N -1.975 -1.331 0.176", "O 1.569 1.339 0.026", "O 3.321 -0.220 1.374", "O -2.998 0.987 -0.987", "H 2.989 1.178 -2.089", "H -0.376 2.473 -0.956", "H 0.940 -1.180 0.124", "H -2.503 -0.522 -0.239", "H 0.334 -1.150 -3.582", "H -0.953 1.793 1.884", "H 1.055 -2.230 2.368", "H -0.603 -0.347 4.820", "H -1.109 -0.600 -3.032", "H 2.335 0.854 0.429", "H -0.996 -1.321 -0.262", "H -2.454 -2.206 -0.069", "H 0.882 1.354 0.764", "H -0.197 0.339 -4.018", "H 3.750 0.222 2.123", "H 2.505 -0.649 1.751", "H -2.079 1.289 -1.259", "H -3.485 0.865 -1.815"]}, "run_times": ["search by a learned potential (OrbMol-v2) plus a model of solvation (32 atoms): 1,029 s on 32 vCPUs (AMD EPYC).", "convergence of saddles, with the descents to their ends, by B3LYP-D4 in C-PCM water, in PySCF, 3 runs (32 atoms): 299 to 1,255 s each on 16 vCPUs (AMD EPYC, Intel Xeon).", "relaxation of the lowest candidates by B3LYP-D4 in C-PCM water, in PySCF, 5 runs (32 atoms): 79 to 867 s each on 16 vCPUs (AMD EPYC, Intel Xeon).", "search by a learned potential (OrbMol-v2) plus a model of solvation, 14 runs (5 to 32 atoms): 11 to 1,705 s each on 16 vCPUs (AMD EPYC, Intel Xeon).", "vibrations by B3LYP-D4 in C-PCM water, in PySCF, 7 runs (32 atoms): 836 to 2,081 s each on 32 vCPUs (AMD EPYC, Intel Xeon).", "def2-TZVPD single points in PySCF, in four functionals in SMD water, and in ωB97M-V also in C-PCM and a vacuum, 8 runs (32 atoms): 691 to 1,133 s each on 8 vCPUs (AMD EPYC, Intel Xeon).", "relaxation of the lowest candidates by B3LYP-D4 in C-PCM water, in PySCF (18 atoms): 235 s on 8 vCPUs (Intel Xeon).", "vibrations by B3LYP-D4 in C-PCM water, in PySCF (18 atoms): 231 s on 16 vCPUs (AMD EPYC).", "relaxation of the lowest candidates by B3LYP-D4 in C-PCM water, in PySCF, 6 runs (5 to 14 atoms): 19 to 155 s each on 4 vCPUs (AMD EPYC).", "vibrations by B3LYP-D4 in C-PCM water, in PySCF, 6 runs (5 to 14 atoms): 11 to 201 s each on 4 vCPUs (AMD EPYC, Intel Xeon).", "def2-TZVPD single points in PySCF, in four functionals in SMD water, and in ωB97M-V also in C-PCM and a vacuum, 7 runs (5 to 18 atoms): 28 to 391 s each on 4 vCPUs (AMD EPYC, Intel Xeon).", "search by a learned potential (OrbMol-v2) plus a model of solvation (5 atoms): 72 s on 4 vCPUs (AMD EPYC)."]}